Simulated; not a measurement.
{"formula": "ZnGeN2", "space_group": "Pna2_1", "property": "Pockels effect", "method": {"name": "r²SCAN perturbation theory for χ⁽²⁾, the Raman tensors, the Born charges and the vibrations at Γ, in a clamped cell at 0 K and at low optical frequency", "program": "The DFT code, with our own scripts for combining those by Veithen, Gonze and Ghosez's formula", "known_error": "In our tests on ten bulk crystals with gaps over 1.5 eV in r²SCAN, a main entry was typically 16% from the measured one and 0.6 to 1.3 times it, but three or four times off against films of AlN and GaN, and other entries were rougher."}, "notes": ["r is in Voigt's notation, with x, y and z along a, b and c. Symmetry gives the entries that aren't listed, and all change sign in the inverted crystal.", "Each largest value is over all polarisations of the light and directions of the field. The field's sense, which isn't given, is the one that makes r positive, and its parts' signs follow that.", "A field E changes the refractive index n by −n³rE/2.", "The remaining notes are on the crystal's structure and ground state.", "The gap in r²SCAN is typically 20 to 30% too narrow, by our tests."], "values": {"largest_r_pm_per_V": 0.24, "largest_n3r_pm_per_V": 3.14, "largest_n3r_over_the_permittivity_along_the_field_pm_per_V": 0.31, "of_the_largest_r": {"light_polarised": "at θ = 42° from z and φ = 0° from x", "field": "at θ = 70° from z and φ = 180° from x", "electrons_part_pm_per_V": 0.39, "ions_part_pm_per_V": -0.15, "clamped_permittivity_along_the_field": 10.0, "vibrations_that_give_most": [{"frequency_cm-1": 735, "part_pm_per_V": -0.07, "kinetic_energy": "93% on N"}, {"frequency_cm-1": 588, "part_pm_per_V": -0.02, "kinetic_energy": "89% on N and 11% on Ge"}, {"frequency_cm-1": 204, "part_pm_per_V": -0.02, "kinetic_energy": "56% on Zn and 39% on Ge"}]}, "r_pm_per_V": {"r51": 0.23, "r42": 0.18, "r33": -0.13, "r23": -0.03, "r13": -0.02}, "electrons_parts_pm_per_V": {"r51": 0.36, "r42": 0.36, "r33": -0.58, "r23": 0.37, "r13": 0.37}, "ions_parts_pm_per_V": {"r51": -0.13, "r42": -0.18, "r33": 0.45, "r23": -0.4, "r13": -0.38}, "refractive_indices_for_light_polarised": {"along a": 2.345, "along b": 2.336, "along c": 2.368}}, "measured": ["Measured on ZnGeN2 (Pna21): refractive index 2.34 (film, at 632.8 nm, in the basal plane, TM guided mode, assumed to be n_y).", "Measured on ZnGeN2 (Pna21): refractive index 2.46 (film, at 632.8 nm, along c, ellipsometry)."], "structure": {"cell": {"a": 5.447, "b": 6.425, "c": 5.187}, "sites": [["Zn", "4a", 0.0837, 0.1245, 0], ["Ge", "4a", 0.0766, 0.6254, 0.0009], ["N", "4a", 0.0661, 0.61, 0.3596], ["N", "4a", 0.0979, 0.1403, 0.393]], "relaxed_in": "r²SCAN", "starting_structure": "a measured one from the Crystallography Open Database"}, "ground_state": {"method": "r²SCAN", "program": "dft", "energy_above_hull_meV_per_atom": 0, "magnetic_order": "none"}, "notes_on_the_results": {"notes": ["The electrons' response keeps r²SCAN's own gap, which is about 2.3 eV on its k-mesh, though a mesh can miss the band edges. The cell is clamped, as above its acoustic resonances, so the part that a piezoelectric strain adds is left out.", "The product n³r is largest for about the same light and field as r.", "The ratio of n³r to the clamped permittivity along the field is largest for about the same light and field as r."]}, "run_times": {"this_property": ["r²SCAN DFPT Raman tensors and χ⁽²⁾ with their ground state (16 atoms, 100 k-points, 800-point k-mesh for the field's response in a reduced basis): 51 min on 16 vCPUs (AMD EPYC).", "r²SCAN DFPT Γ-point phonons, permittivity and Born charges with their ground state (16 atoms, 96 k-points, 800-point k-mesh for the field's response in a reduced basis): 14 min on 16 vCPUs (AMD EPYC).", "Together these used 17 vCPU-hours."]}}